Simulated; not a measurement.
{"formula": "MoCuAl2", "space_group": "Cmmm", "property": "electric field gradients and quadrupole couplings", "method": {"name": "r²SCAN", "program": "dft", "known_error": "In our tests on 74 crystals, 83 quadrupole couplings of various elements lay typically 10% from the measured ones, and within 25% four times in five, though small ones can be far off."}, "notes": ["The gradients are for atoms at rest. Vzz is the tensor's principal value of largest size. A coupling is the size of eQVzz/h, for the isotope's tabulated quadrupole moment Q (Stone, IAEA, INDC(NDS)-0833, 2021)."], "caution": "Some of these results are doubtful; see the notes after them.", "structure": {"cell": {"a": 5.692, "b": 7.169, "c": 2.799}, "sites": [["Mo", "2a", 0, 0, 0], ["Cu", "2b", 0.5, 0, 0], ["Al", "4f", 0.25, 0.25, 0.5]], "relaxed_in": "r²SCAN", "starting_structure": "a calculated one from the Alexandria database"}, "values": {"sites": {"Mo": {"Vzz_1e21_V_per_m2": -11.0, "asymmetry": 0.17, "isotope": "95Mo", "quadrupole_coupling_size_MHz": 5.83, "highest_NQR_line_MHz": 1.74}, "Cu": {"Vzz_1e21_V_per_m2": -4.83, "asymmetry": 0.0, "Vzz_axis": "along a (towards a neighbouring Mo)", "isotope": "63Cu", "quadrupole_coupling_size_MHz": 25.7, "highest_NQR_line_MHz": 12.9}, "Al": {"Vzz_1e21_V_per_m2": -3.79, "asymmetry": 0.79, "isotope": "27Al", "quadrupole_coupling_size_MHz": 13.4, "highest_NQR_line_MHz": 3.68}}}, "ground_state": {"method": "r²SCAN", "program": "dft", "energy_above_hull_meV_per_atom": 126, "magnetic_order": "none"}, "notes_on_the_results": {"notes": ["By Löwdin's projections, Cu's d orbitals hold 9.72 electrons, and dxy + dx²−y² − (dxz + dyz)/2 − dz² is +0.02, with z along the axis of Vzz. These counts move charge from anions to cations, so they compare only between sites with like neighbours, and to about 0.03 electron. A positive imbalance makes Vzz more positive, but uneven p orbitals, which aren't counted, often outweigh it.", "At Mo and Al, a coarser mesh of k-points may change the gradient by up to a quarter, or by 0.04 × 10²¹ V/m² where it is small."]}, "run_times": {"this_property": ["r²SCAN single point with electric field gradients, 2 runs (4 atoms): 10 s (6,750 k-points) and 33 s (17,640 k-points) on 16 vCPUs (Intel Xeon).", "r²SCAN single point (4 atoms, 3,744 k-points): 37 s on 4 vCPUs (Intel Xeon).", "Together these used 14 vCPU-minutes."]}}